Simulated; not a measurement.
{"formula": "YZrP2", "space_group": "P4/mmm", "property": "electric field gradients and quadrupole couplings", "method": {"name": "r²SCAN", "program": "dft", "known_error": "In our tests on 74 crystals, 83 quadrupole couplings of various elements lay typically 10% from the measured ones, and within 25% four times in five, though small ones can be far off."}, "notes": ["The gradients are for atoms at rest. Vzz is the tensor's principal value of largest size. A coupling is the size of eQVzz/h, for the isotope's tabulated quadrupole moment Q (Stone, IAEA, INDC(NDS)-0833, 2021). A site's number counts its element's sites in the structure's order."], "caution": "Some of these results are doubtful; see the notes after them.", "values": {"sites": {"Y": {"Vzz_1e21_V_per_m2": 0.45, "asymmetry": 0.0}, "Zr": {"Vzz_1e21_V_per_m2": -1.64, "asymmetry": 0.0, "Vzz_axis": "along c (towards a neighbouring P)", "isotope": "91Zr", "quadrupole_coupling_size_MHz": 6.97, "highest_NQR_line_MHz": 2.09}, "P1": {"Vzz_1e21_V_per_m2": -1.88, "asymmetry": 0.0}, "P2": {"Vzz_1e21_V_per_m2": 1.87, "asymmetry": 0.0}}}, "structure": {"cell": {"a": 3.872, "c": 5.452}, "sites": [["Y", "1a", 0, 0, 0], ["Zr", "1d", 0.5, 0.5, 0.5], ["P", "1b", 0, 0, 0.5], ["P", "1c", 0.5, 0.5, 0]], "relaxed_in": "r²SCAN", "starting_structure": "a calculated one from the Alexandria database"}, "ground_state": {"method": "r²SCAN", "program": "dft", "energy_above_hull_meV_per_atom": 67, "magnetic_order": "none"}, "notes_on_the_results": {"notes": ["At Y, P1 and P2, a coarser mesh of k-points may change the gradient by up to a quarter, or by 0.04 × 10²¹ V/m² where it is small."]}, "run_times": {"this_property": ["r²SCAN single point with electric field gradients (4 atoms, 12,348 k-points): 11 s on 16 vCPUs (Intel Xeon).", "r²SCAN single point with electric field gradients (4 atoms, 4,840 k-points): 23 s on 4 vCPUs (Intel Xeon).", "Together these used 4.5 vCPU-minutes."]}}